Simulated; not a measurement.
{"formula": "Cs5Br4Cl", "space_group": "Immm", "property": "lattice thermal conductivity", "of": {"temperature_K": 600}, "method": {"name": "the phonons' Boltzmann equation with three-phonon, four-phonon and isotope scattering, and wave-like tunnelling between branches, on forces from r²SCAN+rVV10", "program": "The DFT code, phono3py 4.13 and FourPhonon 1.3, with our own scripts for the force constants", "known_error": "In our tests near 300 K, some in PBEsol, crystals that were too anharmonic for this method or had imaginary modes came out at 0.3 to 4 times the measured value."}, "notes": ["Br and Cl are ordered here on sites with like surroundings, over which a real sample may mix them at random. The conductivity is the ordered model's. Scattering by disorder is left out, so the disordered alloy's may be several times lower, above all where it mixes unlike masses.", "An element's sites are numbered in the order in which the structure lists them.", "Wavevectors q are in the reciprocal axes of the conventional cell.", "The remaining notes are on the crystal's structure and ground state.", "The gap of a halide in r²SCAN+rVV10 is typically 25 to 35% too narrow, by our tests."], "caution": "Some of these results are doubtful; see the notes after them.", "values": {"conductivity_W_per_m_K": null}, "structure": {"cell": {"a": 5.062, "b": 7.168, "c": 25.322}, "sites": [["Cs", "2a", 0, 0, 0], ["Cs", "4i", 0, 0, 0.2016], ["Cs", "4i", 0, 0, 0.4055], ["Br", "4j", 0.5, 0, 0.1002], ["Br", "4j", 0.5, 0, 0.3033], ["Cl", "2d", 0.5, 0, 0.5]], "relaxed_in": "r²SCAN+rVV10", "starting_structure": "a calculated one from the Alexandria database"}, "ground_state": {"method": "r²SCAN+rVV10", "program": "dft", "energy_above_hull_meV_per_atom": 44, "magnetic_order": "none"}, "notes_on_the_results": {"notes": ["The conductivity isn't settled, since in displacements as large as thermal motion's at 600 K the cubic forces are 53.3% of the harmonic ones, and we trust force constants of the lattice at rest only up to 30%. The fitted force constants give no imaginary phonon.", "Its phonons' widths are on average 18.6% of their frequencies, counting none as over 100%, where we trust this perturbation theory only up to 8%. Without four-phonon scattering, whose calculated rates are unsure once they are so high, the mean width would be 6.5%. The solution itself came to 0.62 W/(m K), as a mean over directions. That and the figures below may be far off, and count as no values. In our tests, crystals that were too anharmonic mostly came out at 0.4 to 0.9 times their measured conductivities, but CuI at 4 times. The force constants were fitted to the forces in 128 randomly displaced supercells, with Born charges found by perturbation theory with r²SCAN.", "By direction, the solution came to 0.62 W/(m K) along a, 0.64 along b and 0.61 along c.", "The heat capacity is 0.90 MJ/(m³ K). In displacements as large as classical thermal motion's, the cubic forces are 53% of the harmonic ones. The strongest bonds set that figure, which says little of a loosely held atom. Over all the modes, most of which carry little heat, the phonons' widths are on average 18.6% of their frequencies, and would be 6.5% without four-phonon scattering. Four-phonon collisions make 31% of the scattering of those that carry the heat.", "Half of the heat is carried by phonons below 28 cm⁻¹, and nine tenths below 50, in a spectrum that reaches 135. Half is carried by free paths of over 3.8 nm, in modes that hold 6.3% of the heat capacity. Half is carried by phonons that are faster than 1.6 km/s, and half by those that live longer than 2.5 ps. These medians follow whichever modes still carry the heat, so more scattering can raise them.", "By frequency, in steps of 10 cm⁻¹ from zero, the shares of the heat are 6, 22, 29, 22, 12 and 7%, with 4% above 60. By branch, counted from the lowest at each wavevector, the first 6 carry 17, 16, 14, 11, 7 and 7%, and the other 24 together 28%.", "These are the 8 modes with the largest shares of the heat on this mesh of 990 wavevectors, each with its number of equivalent wavevectors, its frequency, speed and lifetime, and their joint share: branch 3 at q = (0, 1/11, 1/3), ×4, 14 cm⁻¹, 2.7 km/s, 6.7 ps, 0.6%; branch 3 at q = (1/15, 1/11, 0), ×4, 14 cm⁻¹, 2.7 km/s, 6.6 ps, 0.6%; branch 1 at q = (1/15, 1/11, 1/3), ×8, 6 cm⁻¹, 0.80 km/s, 41 ps, 0.6%; branch 3 at q = (1/15, 1/11, 1/3), ×8, 20 cm⁻¹, 2.9 km/s, 3.0 ps, 0.6%; branch 2 at q = (1/15, 1/11, 1/3), ×8, 14 cm⁻¹, 2.7 km/s, 3.4 ps, 0.6%; branch 3 at q = (1/15, 0, 0), ×2, 11 cm⁻¹, 2.4 km/s, 12 ps, 0.5%; branch 3 at q = (0, 0, 1/3), ×2, 11 cm⁻¹, 2.4 km/s, 12 ps, 0.5%; branch 2 at q = (0, 1/11, 0), ×2, 3 cm⁻¹, 0.79 km/s, 110 ps, 0.5%. The modes nearest Γ also stand for the longer waves that the mesh misses, so their shares, and those of the lowest frequencies, depend on the mesh. The four-phonon rates are sampled at random, so the lifetime and share of a mode that is scattered mostly that way can be far off.", "It would be 43% higher without four-phonon scattering, the same with one isotope of each element, and the same by relaxation times, which treat every collision as resisting the flow. Tunnelling between modes gives 30% of it, or 0.18 W/(m K), which is left out of the shares of the heat above. Our own correction for the longest sound waves, which phono3py's mesh samples poorly, gives 3% of the conductivity. In grains of 100 nm, whose walls scatter every phonon, it is 0.59 W/(m K), or 95% as much. That includes 0.18 W/(m K) of tunnelling, which was calculated again with the walls' scattering added to the modes' widths. Of the heat in those grains, tunnelling aside, half is carried below 29 cm⁻¹ and nine tenths below 51, and the lowest three branches carry 45%. With tunnelling, the conductivity within such a grain is 0.60 W/(m K) along a, 0.60 along b and 0.58 along c. Tunnelling isn't calculated again for the mean values without four-phonon scattering and with one isotope of each element, but is held at 0.18 W/(m K).", "By the fitted force constants, the lowest optical mode at Γ is 21 cm⁻¹, moving the atoms mostly along b, with 61% of its kinetic energy on Cs (44% on Cs3 and 17% on Cs2) and 39% on Br (28% on Br1 and 11% on Br2); and the lowest mode of the waves that double the cell, at the zone-boundary point q = (0, 0, 1), is 10 cm⁻¹, moving the atoms mostly along b, with 62% of its kinetic energy on Cs (45% on Cs2 and 17% on Cs3) and 38% on Br (27% on Br2 and 11% on Br1). Under 40 cm⁻¹ the fit can be off by tens of cm⁻¹, and can hide a weak instability. A mode can be low because its atoms are heavy, so these shares needn't show which atom is held most loosely.", "At 600 K its phonons are strongly damped. Heat then also shifts their frequencies, which is left out, and can change the value by a third or more.", "A separate calculation of its harmonic spectrum, by frozen waves, found no imaginary mode at its own wavevectors."]}, "run_times": {"this_property": ["Drawing of randomly displaced supercells: 2 s on 4 vCPUs (AMD EPYC).", "r²SCAN+rVV10 single point, 62 runs: from 5 s (50 atoms, 2 k-points) to 28 s (50 atoms, 6 k-points) on 16 vCPUs, summing to 12 min.", "r²SCAN+rVV10 single point, 70 runs: from 12 s (30 atoms, 2 k-points) to 36 s (30 atoms, 3 k-points) on 4 vCPUs (Intel Xeon), summing to 27 min.", "r²SCAN DFPT permittivity and Born charges with their ground state (10 atoms, 25 k-points, further k-points of its own for the field's response): 33 s on 16 vCPUs (Intel Xeon).", "phono3py and FourPhonon, phonon Boltzmann transport with three-phonon scattering and randomly sampled four-phonon processes, after a fit of force constants to given forces (10 atoms, 990 three-phonon q-points): 5.7 min on 16 vCPUs (AMD EPYC).", "Together these used 6.7 vCPU-hours."]}}